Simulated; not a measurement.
{"formula": "Y2TeSe2", "space_group": "Immm", "property": "spin–orbit splittings at the band edges", "method": {"name": "r²SCAN with spin–orbit coupling", "program": "dft", "known_error": "In our tests on 11 semiconductors with no atom heavier than tellurium, r²SCAN's split-off energies were typically 5% under the measured ones (in Carrier and Wei, arXiv:cond-mat/0403409), while its gaps are usually too narrow, and its spin splittings have had only one test against measurement (Sakano et al., arXiv:1205.3005)."}, "notes": ["The bands, and so the gap, were made self-consistent with spin–orbit coupling, with no atom moved.", "The crystal has an inversion, which with time reversal keeps every level twofold, so no band's spins are split.", "Coordinates of k are in the reciprocal axes of the conventional cell.", "The remaining notes are on the crystal's structure and ground state.", "The gap in r²SCAN+rVV10 is typically 20 to 30% too narrow, by our tests.", "With spin–orbit coupling a gap in r²SCAN+rVV10 is usually too narrow, so it needn't be nearer the real one than the gap without."], "values": {"r²SCAN_gap_without_the_coupling_eV": 1.77, "r²SCAN_gap_with_the_coupling_eV": 1.62, "valence_top_at": "Γ", "conduction_bottom_at": "zone-boundary point k = (0, 0, 1)", "valence_spin_splitting_meV": 0, "valence_spin_splitting_coefficient_α_eV_Å": 0, "conduction_spin_splitting_meV": 0, "conduction_spin_splitting_coefficient_α_eV_Å": 0}, "structure": {"cell": {"a": 4.225, "b": 5.631, "c": 13.301}, "sites": [["Y", "4i", 0, 0, 0.1658], ["Te", "2b", 0, 0.5, 0.5], ["Se", "4j", 0.5, 0, 0.3096]], "relaxed_in": "r²SCAN+rVV10", "starting_structure": "a calculated one, made by putting other elements into a structure from the Materials Project or the Crystallography Open Database and relaxing it with the learned potential PET-OMat"}, "ground_state": {"method": "r²SCAN+rVV10", "program": "dft", "energy_above_hull_meV_per_atom": 14, "magnetic_order": "none"}, "notes_on_the_results": {"notes": ["Without the coupling, neither edge is a threefold level that lies clear of the other bands, so no split-off energy is given."]}, "run_times": {"this_property": ["r²SCAN single point, 2 runs (5 atoms): 6 s (64 k-points) and 6 s (240 k-points) on 4 vCPUs.", "r²SCAN single point with band energies, 2 runs (5 atoms, 64 k-points): 5 s (bands at 9 k-points) and 10 s (bands at 78 k-points) on 4 vCPUs.", "r²SCAN+SOC single point with band energies (5 atoms, 64 k-points, with a search for the band edges over many further k-points): 9 s on 16 vCPUs (AMD EPYC).", "Together these used 4.2 vCPU-minutes."]}}